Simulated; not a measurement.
{"formula": "Ti3ZnC", "space_group": "C2/m", "property": "electric field gradients and quadrupole couplings", "method": {"name": "r²SCAN", "program": "dft", "known_error": "In our tests on 74 crystals, 83 quadrupole couplings of various elements lay typically 10% from the measured ones, and within 25% four times in five, though small ones can be far off."}, "notes": ["The gradients are for atoms at rest. Vzz is the tensor's principal value of largest size. A coupling is the size of eQVzz/h, for the isotope's tabulated quadrupole moment Q (Stone, IAEA, INDC(NDS)-0833, 2021). A site's number counts its element's sites in the structure's order."], "caution": "Some of these results are doubtful; see the notes after them.", "structure": {"cell": {"a": 9.687, "b": 4.319, "c": 7.319, "beta": 113.36}, "sites": [["Ti", "4i", 0.1095, 0, 0.2026], ["Ti", "4i", 0.1468, 0, 0.6578], ["Ti", "4i", 0.3601, 0, 0.0704], ["Zn", "4i", 0.3965, 0, 0.5624], ["C", "4i", 0.1229, 0, 0.9254]], "relaxed_in": "r²SCAN", "starting_structure": "a calculated one from the Alexandria database"}, "values": {"sites": {"Ti1": {"Vzz_1e21_V_per_m2": 6.74, "asymmetry": 0.32, "isotope": "49Ti", "quadrupole_coupling_size_MHz": 40.3, "highest_NQR_line_MHz": 8.54}, "Ti2": {"Vzz_1e21_V_per_m2": -5.91, "asymmetry": 0.24, "isotope": "49Ti", "quadrupole_coupling_size_MHz": 35.3, "highest_NQR_line_MHz": 7.52}, "Ti3": {"Vzz_1e21_V_per_m2": -5.45, "asymmetry": 0.94, "isotope": "49Ti", "quadrupole_coupling_size_MHz": 32.5, "highest_NQR_line_MHz": 6.32}, "Zn": {"Vzz_1e21_V_per_m2": -2.89, "asymmetry": 0.55, "Vzz_axis": "along b", "isotope": "67Zn", "quadrupole_coupling_size_MHz": 8.54, "highest_NQR_line_MHz": 2.43}, "C": {"Vzz_1e21_V_per_m2": 0.74, "asymmetry": 0.52}}}, "ground_state": {"method": "r²SCAN", "program": "dft", "energy_above_hull_meV_per_atom": 42, "magnetic_order": "none"}, "notes_on_the_results": {"notes": ["At Ti1, Ti2, Ti3 and C, a coarser mesh of k-points may change the gradient by up to a quarter, or by 0.04 × 10²¹ V/m² where it is small.", "Where the asymmetry is near 1, Vzz's sign and axis say little.", "The remaining notes are on the crystal's structure and ground state.", "The crystal lies 42 meV per atom above another structure of this formula, one built by analogy with a form of Ti₃NiC, in space group Cmcm."]}, "run_times": {"this_property": ["r²SCAN single point with electric field gradients, 2 runs (10 atoms): 40 s (1,470 k-points) and 95 s (2,916 k-points) on 16 vCPUs (Intel Xeon)."]}}